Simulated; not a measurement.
{"formula": "CaZnGe2O6", "space_group": "C2/c", "property": "refractive index and optical absorption", "method": {"name": "r²SCAN by independent particles, moved to HSE06's gap, without excitons, local fields, phonons or spin–orbit coupling", "program": "dft", "known_error": "In our tests on 54 crystals with direct gaps over 1.2 eV, it missed the refractive index measured below the gap by 3% on average, while Abbe numbers were about a quarter too high, and absorption near the edge was often only half the measured."}, "notes": ["The remaining notes are on the crystal's structure and ground state.", "The gap in r²SCAN is typically 20 to 30% too narrow, by our tests."], "structure": {"cell": {"a": 10.172, "b": 8.956, "c": 5.434, "beta": 105.24}, "sites": [["Ca", "4e", 0, 0.1957, 0.25], ["Zn", "4e", 0, 0.5915, 0.25], ["Ge", "8f", 0.2157, 0.0985, 0.7734], ["O", "8f", 0.1085, 0.4076, 0.1342], ["O", "8f", 0.1371, 0.2629, 0.6562], ["O", "8f", 0.1413, 0.0297, 0.0158]], "relaxed_in": "r²SCAN", "starting_structure": "a measured one from the Crystallography Open Database"}, "values": {"refractive_index_at_long_wavelengths": 1.8, "electronic_permittivity": 3.26, "refractive_index_at_589_nm": 1.83, "refractive_index_at_589_nm_by_polarisation": {"at 18° from c": 1.81, "along b": 1.82, "at 33° from a": 1.86}, "birefringence_at_long_wavelengths": 0.048, "birefringence_at_589_nm": 0.05, "abbe_number": 47, "onset_of_direct_absorption_at_1_per_μm_eV": 5.02, "onset_above_band_gap_eV": 0.51, "onset_of_direct_absorption_at_10_per_μm_eV": 5.86, "direct_absorption_at_589_nm_per_μm": 0, "efficiency_of_an_ideal_solar_cell_0.5_μm_thick_by_direct_absorption_percent": 0.0}, "ground_state": {"method": "r²SCAN", "program": "dft", "energy_above_hull_meV_per_atom": 10, "magnetic_order": "none"}, "notes_on_the_results": {"notes": ["Every transition is moved up by 1.30 eV, which makes the least direct gap 4.65 eV, as in HSE06. The band gap in HSE06 is 4.50 eV, and without phonons nothing is absorbed between the two.", "The transition across r²SCAN's least direct gap, at Γ, is forbidden or nearly so: its Kane energy 2|p|²/m is under 0.01 eV. The first transition at that point whose mean Kane energy is 1 eV or more lies 0.32 eV higher.", "Direct absorption that is under 1 per μm, but can still matter in a thick piece, begins at the least direct gap of 4.65 eV.", "Some polarisation reaches 1 per μm at 4.93 eV, and at 5.29 eV all of them do, a spread of 0.36 eV.", "Up to 12 eV, the mean ε₂, smoothed, has peaks of 3.0 at 8.7 eV and 3.3 at 10.0 eV.", "The onsets share the error of HSE06's gap. In our tests on crystals other than halides to which it gave 4 to 6 eV, HSE06 missed 14 measured band gaps by 0.4 eV on average, nearly always too narrow, and 28 edges of absorption by as much, either way."]}, "run_times": {"this_property": ["HSE06 single point with band energies (20 atoms, 30 k-points, bands at 1 k-point): 65 s on 16 vCPUs (Intel Xeon).", "r²SCAN single point with independent-particle optics, 2 runs (20 atoms, 75 k-points): 18 s (1 k-point for the optics, 41 empty bands) and 6.4 min (65 empty bands) on 4 vCPUs (AMD EPYC).", "Together these used 44 vCPU-minutes."]}}